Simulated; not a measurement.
{"film": "amorphous In–Ga oxide (In:Ga = 3:1)", "defect": "an oxygen vacancy", "series": "Oxygen vacancies in amorphous In–Ga oxide (In:Ga = 3:1), from site to site", "method": "Plane-wave PAW DFT in our DFT code, at the one k-point (¼, ¼, ¼) and at the film's own fixed lattice. r²SCAN found the structures, with the middle of a smooth cutoff at 330 eV in the searches and then at 540 eV. HSE06, DD-PBE0 and HISS are single points at those structures, at 510 eV. DD-PBE0 has 1/ε∞ = 0.255 of exact exchange, by the film's calculated ε∞, and HISS is a double range-separated hybrid. An even number of electrons was relaxed without spin, and then tested for a lower magnetic state in r²SCAN, but in the hybrids only at saddles with a narrow gap. \"HSE06, relaxed\" is no single point, but has each structure converged again in HSE06. At each charge DFT relaxed starting structures about the site, and for a full shell that stayed there a learned potential proposed more. The lowest form at the site was taken, which needn't be the lowest in the cell. Where hops were searched, it then settled, step by step, into any lower minimum that it reaches with its electrons kept, either over less than 0.2 eV or, if that minimum is no hop away, by a way no higher than its lowest hop. Values are for the settled form unless they say otherwise. A vacancy lies at that O site of the perfect film which is left over when all O are matched to those by the least movement, so it can move while trapped electrons stay on some of the same metals. An ionised one often settles at another site, and its main level then includes that move. Annealing, which wasn't done, would let an ionised one find lower sites and the glass close up further about it, and so raise its levels. A formation energy has the Fermi level at the conduction edge, counts O from ½O₂ and H from ½H₂ at rest, and has Kumagai and Oba's correction for a charge's images. A level (q/q′) is the Fermi level at which those charges tie. Levels are counted from the same method's conduction edge in the perfect cell, with its atoms at rest, so a negative one is in the gap and a positive one in the band. That edge is at Γ, from a 2×2×2 mesh. Electrons that spread over more than a quarter of the atoms are the band's, and give no value. Atoms' shares and charges, lengths and harmonic wavenumbers are r²SCAN's. A free energy adds the ideal gas and three modes for each atom that comes or goes, and no other change in the film's vibrations or edges. To see whether the glass itself had relaxed, each full shell's form was undone, with any missing O put back in the best of up to 25 holes. A form one hop away wasn't, and may include such a gain. It's the end of one of the lowest few hops, and others may end lower. In, Ga and Zn count as bonded to O within 2.65, 2.35 and 2.5 Å, and to H within 2.45, 2.2 and 2.25. A bond to O is broken or made if it passes that by 0.15 Å on both sides. Coordinates are in Å from the O, the vacant site, the H or the middle of two H.", "film's_making": "The film is modelled by 8 cubic, periodic and stoichiometric cells of 180 atoms, with no surface and no hydrogen of their own. A learned potential cooled each from a melt, at 10 K/ps from 1,900 to 700 K, at no pressure. r²SCAN relaxed the cells to zero pressure, though a cube keeps a shear stress of about 1 GPa, and aged them: it put a vacancy (neutral, and +2) or a proton at each O, or a hydride beside each metal atom, relaxed, undid that and relaxed again, and kept any form that was over 0.04 eV lower with no O–O or metal–metal bond. A wider search can still find lower ones. A sputtered or ALD film isn't made so, and its structure may differ.", "known_errors": "At 34 sites r²SCAN's search was repeated with twice the effort and another seed. Of their 60 forms, 49 kept their energy within 0.05 eV. Seven came out lower, by up to 0.4 eV (about 30% of r²SCAN's gap), and four higher, by up to 0.75. Forms in five compositions were relaxed again in cells eight times as large, in r²SCAN at the lower cutoff and with no new search. Some bare vacancies then gave their electrons to the band, and fell by 0.4 to 1.5 eV (30% of r²SCAN's gap or more), so the small cell can hold forms that a film wouldn't. They were all three neutral ones whose filled level lay within 0.3 eV of the conduction edge, three of 13 from there to 0.7, and seven of nine at +1 within 0.6, but none of 13 deeper forms. With electrons kept at the defect, 39 levels moved by 0.05 eV (root mean square; 4% of that gap), and 81 formation energies by 0.06, but 20 others, in which more than five atoms move over 0.5 Å, by 0.18 (15%). At the same structures, 16 r²SCAN levels differed in VASP by 0.04 eV, and 40 formation energies by 0.07 (root mean squares; 3 and 5% of the gap). From each method's conduction edge, 29 levels lay on average 0.57 eV higher in r²SCAN than in the RPA with G₀W₀'s edge, and 0.40 higher in HSE06 (19 and 14% of G₀W₀'s gap). DD-PBE0's and HISS's differed from the RPA's by 2 and 5% of it (root mean squares), though their gaps are 17% wider. Where the ionised vacancy barely stays at its site, how far it settles depends on the search. ", "lab_check": "We found no measured thermodynamic level or formation energy of this defect in an amorphous film, so those and their trends with composition are unchecked. In crystalline ZnO, each method makes the vacancy deep, with no stable +1 charge, as is observed. Its filled level's depth there was 32% (1.0 eV) less than its absorption peak's energy in HSE06, which misses our bar of 0.8 eV, and 9 to 11% less in DD-PBE0 and HISS. With no bar set, 53 neutral vacancies' filled levels in amorphous InGaZnO₄ were compared with the mean optical depths of states in two sorts of transistor, which were put down to vacancies only by comparison with DFT. On average HSE06's were 17 and 31% too shallow, DD-PBE0's 36 and 13% too deep, and HISS's within 15%. HSE06's gap of amorphous InGaZnO₄ is 21% under measured ones, and DD-PBE0's and HISS's are 8 to 9% over.", "cell": {"atoms": "In54 Ga18 O108", "side_Å": 13.28, "film's_density_g/cm³": 6.51}, "site": "cell 6, site 172 (In3Ga), an O that was chosen at random, apart from its cell's others", "that_O_in_the_perfect_film": {"its_metals_(and_how_many_O_each_has)": "Ga at 1.97 Å (6 O), In at 2.12 Å (6 O), In at 2.19 Å (6 O), In at 2.32 Å (6 O)", "Bader_charge_e": -1.3, "electron's_potential_energy_over_the_mean_at_O_eV": 0.42, "atoms_within_3.5_Å_xyz": "O 0.00 0.00 0.00; Ga -0.84 1.45 -1.03; In 0.01 -1.48 -1.52; In -1.55 -0.85 1.29; In 0.90 1.29 1.70; O -2.48 0.94 0.06; O -0.95 0.23 -2.51; O 1.73 -0.60 2.04; O -0.47 2.74 0.42; O -0.96 0.87 2.54; O -0.94 -2.73 0.08; O 2.26 2.19 0.54; O 0.68 2.36 -2.05; O 1.70 -0.85 -2.60; In 3.19 -0.98 0.69"}, "cell's_gap_eV": {"r²SCAN": 1.39, "HSE06": 2.37, "DD-PBE0": 3.1, "HISS": 3.29, "HSE06, relaxed": 2.41}, "calculated_static_permittivity_in_the_correction": 15.0, "charges": [{"charge": "+2", "starting_structures": "26", "film's_change": {"furthest_move": "O by 1.81 Å", "move_over_0.5_Å": "11 O", "bonds_broken": "9 In–O and 2 Ga–O", "bonds_made": "7 In–O"}, "atoms_within_3.5_Å_xyz": "O 1.41 -0.50 1.60; In 0.13 -1.40 -1.72; Ga -0.99 1.71 -1.03; In -1.48 -0.74 1.49; O -0.03 0.66 -2.16; O -0.77 -2.13 0.02; O -2.16 0.77 0.10; In 1.10 1.56 1.76; O -0.38 2.80 0.36; O -0.79 1.00 2.54; O 2.17 -1.19 -1.82; O 2.18 2.29 0.22; In 3.09 -0.98 0.41", "formation_energy_eV": {"r²SCAN": 1.9, "HSE06": 1.75, "DD-PBE0": 2.39, "HISS": 2.45, "HSE06, relaxed": 1.79}, "of_which_the_images'_correction_in_r²SCAN_eV": 0.43}, {"charge": "+1", "starting_structures": "1, of which 1 gave electrons to the conduction band", "no_form": "r²SCAN found none here, and the hybrids weren't tried."}, {"charge": "0", "starting_structures": "57, of which 50 gave electrons to the conduction band and 7 went to another place or bonding", "no_form": "r²SCAN found none here, and the hybrids weren't tried."}], "level_(+2/0)_from_the_conduction_edge_eV": "None was found: in r²SCAN no starting structure held further electrons at the defect while that stayed at its site, so there it's a shallow donor.", "notes": ["At charge +2, it settled further once its search was pooled with another in this cell.", "At charge +2, the film doesn't go back once the defect is undone, but in r²SCAN stays 0.13 eV over where it began."], "note_on_the_runs": "A run of rough relaxations has up to four, with the time of all and the steps of the longest.", "run_times": ["rough r²SCAN relaxations of a search, in our DFT code, 22 runs (179 to 180 atoms): 71 to 848 s each on 8 vCPUs (AMD EPYC, Intel Xeon).", "relaxations with a learned potential, and not DFT (179 atoms): 10 s on one shared H100.", "rough r²SCAN relaxations of a search, in our DFT code, 17 runs (179 to 180 atoms): 148 to 1,906 s each on 4 vCPUs (AMD EPYC, AMD EPYC 9755, Intel Xeon).", "r²SCAN relaxation and single point, in our DFT code, 3 runs (179 to 180 atoms): 186 to 300 s each on 8 vCPUs (AMD EPYC, AMD EPYC 9755).", "single points in HSE06, DD-PBE0, HISS, with the search for lower states, in our DFT code (179 atoms): 41 s on one H100.", "HSE06 relaxation and single point, in our DFT code (179 atoms): 29 s on one H100.", "the molecule O₂ in each method, in our DFT code (2 atoms): 43 s on one H200.", "r²SCAN force constants by finite differences, in our DFT code (180 atoms): 361 s on 8 vCPUs (AMD EPYC).", "single points in HSE06, DD-PBE0, HISS, with the search for lower states, in our DFT code (180 atoms): 37 s on one H200.", "HSE06 relaxation and single point, in our DFT code (180 atoms): 20 s on one H200.", "single points in r²SCAN, HSE06, DD-PBE0, HISS, with the search for lower states, in our DFT code (180 atoms): 144 s on one H200.", "single points in HSE06, with the search for lower states, in our DFT code (180 atoms): 40 s on one H200."]}